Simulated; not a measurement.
{"formula": "K2MgInCl6", "space_group": "R-3m", "property": "relaxed structure and formation energy", "method": {"name": "r²SCAN+rVV10", "program": "dft"}, "notes": ["A learned potential took the relaxation's first steps, and DFT finished it. No distortion of lower symmetry was looked for, except any that an order of spins or orbitals brings, so the crystal may be unstable against one.", "The hull is built from a list of measured and predicted phases of these elements, in the same method. Most of those were relaxed by a learned potential and then loosely by DFT, which in a few left the potential's cell as it was.", "A label such as K1 counts that element's sites, in the structure's order.", "The formation energy is relative to bcc K, hcp Mg, fcc In and Cl₂ molecules.", "Our list of phases has no other structure of this formula, so none was compared.", "The gap of a halide in r²SCAN+rVV10 is typically 25 to 35% too narrow, by our tests."], "values": {"formation_energy_eV_per_atom": -1.93, "energy_above_hull_meV_per_atom": 95, "cohesive_energy_eV_per_atom": 3.35, "band_gap_eV": 2.23, "gap_is_direct": false, "least_direct_gap_eV": 2.47, "density_g_per_cm3": 2.42, "volume_Å3_per_atom": 29.45, "magnetic_order": "none", "dimensions_of_bonding": 3, "is_polar": false, "nearest_neighbours_Å": {"Mg–Cl": 2.35, "In–Cl": 2.51, "K–Cl": 3.17}, "neighbours": {"K1": "9 Cl (3 at 3.17 and 6 at 3.57 Å) [3 more Cl at 4.14 Å]", "K2": "9 Cl (3 at 3.46 and 6 at 3.54 Å)", "Mg": "6 Cl (3 at 2.35 and 3 at 2.69 Å) [MgCl₆ octahedron, uneven bonds, angles 79 to 99°]", "In1": "6 Cl at 3.07 Å", "In2": "6 Cl at 2.51 Å [InCl₆ octahedron, angles 86 to 94°]", "Cl1": "1 In at 2.51 Å, 1 Mg at 2.69 Å and 3 K (1 at 3.46 and 2 at 3.57 Å)", "Cl2": "1 Mg at 2.35 Å, 1 In at 3.07 Å and 3 K (1 at 3.17 and 2 at 3.54 Å)"}, "shortest_distances_of_other_pairs_Å": {"Mg–In": 3.36}, "lowest_mixture_of_other_formulas": [{"formula": "KInCl3", "space_group": "P-3", "share_of_atoms": 0.5, "formation_energy_eV_per_atom": -1.758, "structure_is_by_analogy": true}, {"formula": "KMgCl3", "space_group": "Pnma", "share_of_atoms": 0.5, "formation_energy_eV_per_atom": -2.292, "structure_is_from": "Alexandria"}], "energy_above_that_mixture_meV_per_atom": 95}, "structure": {"cell": {"a": 7.072, "c": 40.797}, "sites": [["K", "6c", 0, 0, 0.1168], ["K", "6c", 0, 0, 0.2719], ["Mg", "6c", 0, 0, 0.4177], ["In", "3a", 0, 0, 0], ["In", "3b", 0, 0, 0.5], ["Cl", "18h", 0.1621, 0.8379, 0.4623], ["Cl", "18h", 0.1687, 0.8313, 0.6099]], "relaxed_in": "r²SCAN+rVV10", "before_relaxation": {"source": "a calculated one from the Alexandria database", "space_group": "R-3m", "cell": {"a": 7.286, "c": 41.314}, "sites": [["K", "6c", 0, 0, 0.1135], ["K", "6c", 0, 0, 0.2725], ["Mg", "6c", 0, 0, 0.4168], ["In", "3a", 0, 0, 0], ["In", "3b", 0, 0, 0.5], ["Cl", "18h", 0.1578, 0.8422, 0.4617], ["Cl", "18h", 0.166, 0.834, 0.611]]}}, "notes_on_the_results": {"notes": ["Through its 6 Cl, Mg shares a face with 1 In, and corners with 3 In. Through its 6 Cl, In1 shares corners with 6 Mg. Through its 6 Cl, In2 shares faces with 2 Mg. That count leaves out K.", "No moments survive from a start with parallel spins.", "The band gap is indirect, from a point near k = (0.33, 0.33, 0) to Γ. The least direct gap lies at the zone-boundary point k = (0, 0, 1.5). Here k is in the reciprocal axes of the conventional cell."], "on_the_method": {"known_error": "On compounds with a large volume per atom in our tests, it missed measured formation enthalpies by 0.06 eV per atom and volumes by 1.7% on average. Its competing phases and elements may have used any of our builds. Put on one zero, their energies agreed within 0.13 meV per atom in nine of ten, but about one magnetic run in fifty ended in another state."}}, "run_times": {"relaxation_and_ground_state": ["The learned potential PET-MAD, first guess at the structure, which DFT may not use (20 atoms): 11 s on 4 vCPUs (AMD EPYC).", "r²SCAN+rVV10 single point (20 atoms, 25 k-points, spin-polarised): 22 s on 4 vCPUs (Intel Xeon).", "r²SCAN+rVV10 relaxation, 2 runs (20 atoms): 10 s (81 k-points, 2 steps) and 17 s (25 k-points, 9 steps) on 16 vCPUs (Intel Xeon).", "r²SCAN+rVV10 single point with band energies, 2 runs (20 atoms, 25 k-points): 10 s (bands at 26 k-points) and 11 s (bands at 30 k-points) on 16 vCPUs (Intel Xeon).", "Together these used 15 vCPU-minutes."]}}